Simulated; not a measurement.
{"formula": "Cs2CrS4", "space_group": "Pnma", "property": "orbital make-up of the electronic states", "method": {"name": "r²SCAN+rVV10, with Löwdin's projections of the states", "program": "our DFT code", "known_error": "In our tests on 61 crystals, our DFT code and VASP agreed within 0.05 eV on a centre and 1 point on a share nine times in ten, but another choice of orbitals often changes a share by 10 to 60% of itself, and typically moves a centre by 0.1 eV, or by 0.3 for an early metal's d and 0.7 for a metal's p."}, "notes": ["Our DFT code projects the states on free atoms' orbitals, made orthogonal by Löwdin's method, and our own script averages over energy, so counts and shares are approximate.", "A shell's centre is the mean energy of the middle 80% of its filled states, over all its element's atoms, and its marks are the means around their 10% and 90% points. Its count includes its share of the bonds, so a formally empty shell has one too.", "Energies are from the valence-band top, and states are counted down to −17 eV. A shell may have gaps between its marks, so its centre is a mean and needn't be a level. Weight in a distant band can pull a mark far out, and the centre too.", "The shares of the highest filled and the lowest empty state are means over any states that are degenerate with them. Those within 0.3 eV can differ, since a flatter band nearby can outweigh that state.", "The rest of the states lies in shells that aren't named, such as most elements' outer s, or in no orbital, as between the atoms. Most metals' empty p shells aren't projected on, so their neighbours' counts and shares take in part of that weight.", "The empty d shell of Cs isn't projected on, so the other atoms' shares take in part of that weight.", "These states are calculated without spin–orbit coupling, which would split Cs 5p.", "The remaining notes are on the crystal's structure and ground state.", "The gap in r²SCAN+rVV10 is typically 20 to 30% too narrow, by our tests."], "values": {"filled_shells": {"Cs 5p": {"electrons_per_atom": 6.0, "centre_eV": -7.33, "lower_mark_eV": -7.5, "upper_mark_eV": -7.0}, "Cr 3d": {"electrons_per_atom": 5.0, "centre_eV": -2.72, "lower_mark_eV": null, "upper_mark_eV": -2.4}, "S 3p": {"electrons_per_atom": 4.6, "centre_eV": -1.81, "lower_mark_eV": -3.0, "upper_mark_eV": -0.3}}, "shares_within_0.3_eV_of_the_valence_band_top_percent": {"S 3p": 97, "Cr 3d": 1, "the rest": 2}, "shares_within_0.3_eV_of_the_conduction_band_bottom_percent": {"Cr 3d": 53, "S 3p": 40, "the rest": 7}, "shares_of_the_highest_filled_state_percent": {"S 3p": 99, "the rest": 1}, "shares_of_the_lowest_empty_state_percent": {"Cr 3d": 58, "S 3p": 33, "the rest": 9}}, "structure": {"cell": {"a": 9.84, "b": 7.084, "c": 12.351}, "sites": [["Cs", "4c", 0.0362, 0.25, 0.1667], ["Cs", "4c", 0.3419, 0.25, 0.9016], ["Cr", "4c", 0.2504, 0.25, 0.5841], ["S", "4c", 0.2061, 0.25, 0.4207], ["S", "4c", 0.459, 0.25, 0.6089], ["S", "8d", 0.1658, 0.0135, 0.6545]], "relaxed_in": "r²SCAN+rVV10", "starting_structure": "a calculated one from the Alexandria database"}, "ground_state": {"method": "r²SCAN+rVV10", "program": "our DFT code", "energy_above_hull_meV_per_atom": 61, "magnetic_order": "none"}, "notes_on_the_results": {"notes": ["Part of Cr 3d lies far down, among the s bands, which pull its lower mark down to −5.8 eV, so that isn't given as a value.", "The highest energy at which Cs 5p holds most of the states is −7.11 eV, and the next band begins 3.80 eV above that."]}, "run_times": {"this_property": ["Our DFT code, r²SCAN+rVV10 single point with density of states (28 atoms, 36 k-points, 240-point k-mesh for the density of states): 2.3 min on 16 vCPUs (Intel Xeon)."]}}